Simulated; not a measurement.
{"formula": "TaVO4", "space_group": "C2/m", "property": "effective masses", "method": {"name": "r²SCAN+U without spin–orbit coupling or phonons, as the bare bands' conductivity masses, averaged over each edge's carriers at 300 K", "program": "The DFT code and BoltzTraP2 26.3.1"}, "notes": ["A carrier's mass is the harmonic mean over directions.", "The distance to the next band is the least at one k-point, among the states within 0.1 eV of the edge.", "The masses are averaged over magnetic domains.", "The moments are held in their order, which a real crystal may have lost at 300 K. Another order, even of nearly the same energy, can halve or double a heavy mass.", "These masses can depend strongly on the U, and with the same U two codes differed by a quarter in one of our tests. Real carriers in such a crystal may hop as small polarons, which are left out.", "The remaining notes are on the crystal's structure and ground state.", "In our tests on oxides, the gap in r²SCAN with a U missed measured ones by 0.5 eV on average, and was about as often too wide as too narrow.", "r²SCAN+U can choose the wrong magnetic order, or give one to a crystal that really has none."], "caution": "Some of these results are doubtful; see the notes after them.", "values": {"electron_mass_mₑ": 7.5, "electron_masses_by_direction_mₑ": {"at 4° from c": 5.3, "along b": 6.0, "at 4° from the normal to the bc plane": 22}, "electron_density_of_states_mass_mₑ": 7.2, "effective_density_of_conduction_states_at_300_K_per_cm3": 4.9e+20, "distance_to_the_next_conduction_band_of_its_spin_eV": 0.0, "hole_mass_mₑ": 17, "hole_masses_by_direction_mₑ": {"along c": 9.2, "along b": 21, "normal to the bc plane": 49}, "hole_density_of_states_mass_mₑ": 14, "effective_density_of_valence_states_at_300_K_per_cm3": 1.3e+21, "distance_to_the_next_valence_band_of_its_spin_eV": 0.01}, "structure": {"cell": {"a": 12.602, "b": 3.835, "c": 6.67, "beta": 107.69}, "sites": [["Ta", "4i", 0.1034, 0, 0.224], ["V", "4i", 0.1994, 0, 0.8089], ["O", "4i", 0.0541, 0, 0.8663], ["O", "4i", 0.1397, 0, 0.5094], ["O", "4i", 0.255, 0, 0.1427], ["O", "4i", 0.3657, 0, 0.7973]], "relaxed_in": "r²SCAN+U (U = 1 eV on V)", "starting_structure": "a calculated one from the Alexandria database"}, "ground_state": {"method": "r²SCAN+U", "program": "dft", "energy_above_hull_meV_per_atom": 19, "magnetic_order": "antiferromagnetic", "kind_of_order_is_decided_in_this_method": false}, "notes_on_the_results": {"notes": ["The gap of these bands, 1.62 eV, is well under HSE06's, 3.13, but HSE06 can overstate the gaps of such compounds, so either may be the nearer.", "The magnetic cell is twice as large as the crystal's primitive cell. That folds the bands, so the next band can be the same one, brought from another wavevector.", "The remaining notes are on the crystal's structure and ground state.", "The crystal lies 19 meV per atom above another structure of this formula, one from the Materials Project in space group I4_1md."], "on_the_method": {"known_error": "We have no test on magnets or on bands as narrow as its electrons' and holes', whose masses depend strongly on the functional and the U, and whose real carriers often hop as small polarons."}}, "run_times": {"this_property": ["r²SCAN+U single point with band energies, 5 runs (24 atoms, 144 k-points, spin-polarised): from 20 s (bands at 1 k-point) to 69 s (bands at 320 k-points) on 16 vCPUs, summing to 4.2 min.", "BoltzTraP2, band interpolation and Boltzmann transport (24 atoms, 12 bands, 369 irreducible k-points): 7 s on 4 vCPUs (AMD EPYC).", "Together these used 68 vCPU-minutes."]}}